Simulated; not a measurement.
{"formula": "ScHfIr", "space_group": "Pnma", "property": "electric field gradients and quadrupole couplings", "method": {"name": "r²SCAN", "program": "dft", "known_error": "These runs use's own PAW data, which differ from the ground state's."}, "notes": ["The gradients are for atoms at rest. Vzz is the tensor's principal value of largest size. A coupling is the size of eQVzz/h, for the isotope's tabulated quadrupole moment Q (Stone, IAEA, INDC(NDS)-0833, 2021).", "Spin–orbit coupling is left out, which can move the gradients at and beside Hf and Ir. In our tests it moved some heavy elements' by next to nothing, and Bi's in Bi₂Se₃ by over half."], "caution": "Some of these results are doubtful; see the notes after them.", "values": {"sites": {"Sc": {"Vzz_1e21_V_per_m2": -1.59, "asymmetry": 0.15, "isotope": "45Sc", "quadrupole_coupling_size_MHz": 8.46, "highest_NQR_line_MHz": 1.81}, "Hf": {"Vzz_1e21_V_per_m2": 6.69, "asymmetry": 0.8, "isotope": "177Hf", "quadrupole_coupling_size_MHz": 545, "highest_NQR_line_MHz": 109}, "Ir": {"Vzz_1e21_V_per_m2": 23.6, "asymmetry": 0.22, "Vzz_axis": "at 17° to its shortest bond (to Hf)", "isotope": "191Ir", "quadrupole_coupling_size_MHz": 465, "highest_NQR_line_MHz": 234}}}, "structure": {"cell": {"a": 6.654, "b": 4.494, "c": 8.03}, "sites": [["Sc", "4c", 0.011, 0.25, 0.1759], ["Hf", "4c", 0.1473, 0.25, 0.5788], ["Ir", "4c", 0.253, 0.25, 0.9116]], "relaxed_in": "r²SCAN", "starting_structure": "a guess, made by putting other elements into another crystal's structure, and relaxing or resizing it with learned potentials"}, "ground_state": {"method": "r²SCAN", "program": "dft", "energy_above_hull_meV_per_atom": 0, "magnetic_order": "none"}, "notes_on_the_results": {"notes": ["By Löwdin's projections in the DFT code, Ir's d orbitals hold 8.04 electrons, and dxy + dx²−y² − (dxz + dyz)/2 − dz² is −0.02, with z along the axis of Vzz. These counts move charge from anions to cations, so they compare only between sites with like neighbours, and to about 0.03 electron. A positive imbalance makes Vzz more positive, but uneven p orbitals, which aren't counted, often outweigh it.", "The gradient at Ir is less sure than the known error says.", "At Sc and Hf, a coarser mesh of k-points may change the gradient by up to a quarter, or by 0.04 × 10²¹ V/m² where it is small."]}, "run_times": {"this_property": ["r²SCAN single point with electric field gradients (12 atoms, 792 k-points): 3.0 min on 4 vCPUs (Intel Xeon).", "r²SCAN single point with electric field gradients on a coarser k-mesh as a check (12 atoms, 360 k-points): 92 s on 4 vCPUs (Intel Xeon).", "r²SCAN single point (12 atoms, 360 k-points): 63 s on 4 vCPUs (AMD EPYC).", "Together these used 22 vCPU-minutes."]}}